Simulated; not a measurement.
{"formula": "FeCoGa2", "space_group": "I4/mmm", "property": "magnetic moments under pressure", "method": {"name": "r²SCAN, from cells of slightly less and more volume with the shape and atoms relaxed, at 0 K", "program": "dft", "known_error": "In our tests of r²SCAN on three strongly magnetic metals, the net moment's fall with pressure was within 12% of the measured one in two of them, but three times too small in YFe₂, and in 29 crystals whose d ln m/d ln V was 1 or more, another meta-GGA found no magnetic order in half, and typically differed by a factor of two in the rest."}, "notes": ["Those differ slightly, which adds to the error of any difference between the runs, and can by itself fail a check.", "The remaining notes are on the crystal's structure and ground state.", "r²SCAN puts the magnetic metals Cr, Fe and Co too low in energy beside many of their compounds, so one that has been made can seem unstable, most of all where that element is among its competing phases.", "r²SCAN can give a metal moments that are too large, or that the real one lacks, and can choose the wrong order."], "caution": "The crystal's structure or ground state is in some doubt; see the notes after the results.", "structure": {"cell": {"a": 3.906, "c": 6.382}, "sites": [["Fe", "2a", 0, 0, 0], ["Co", "2b", 0, 0, 0.5], ["Ga", "4d", 0, 0.5, 0.25]], "relaxed_in": "r²SCAN", "starting_structure": "a calculated one from the Alexandria database"}, "values": {"log_moment_slope_with_log_volume": 2.23, "hydrostatic_bulk_modulus_GPa": 152}, "ground_state": {"method": "r²SCAN", "program": "dft", "energy_above_hull_meV_per_atom": 103, "magnetic_order": "antiferromagnetic"}, "notes_on_the_results": {"notes": ["With 2% less and more volume (steps of 0.02 in ln V), and the shape and atoms relaxed, in the same magnetic order, the pressure changes by +3.23 and −2.85 GPa, which is a bulk modulus of 152 GPa. Each 1% of volume changes a by 0.26% and c by 0.47%.", "The integral of the spin density's size, which is 0.84 μB per atom, changes by −4.17% when squeezed and by +4.75% when stretched, so d ln m/d ln V is 2.23.", "The remaining notes are on the crystal's structure and ground state.", "The crystal's relaxation began in space group Fm-3m with 4 atoms in the primitive cell, and didn't keep that symmetry.", "Another structure of this formula, one from the Materials Project in space group P4/mmm, lies 11 meV per atom below the crystal.", "Against the structure on which the magnetic orders were first compared, the lowest one's relaxation strains the crystal by up to 10.0%."]}, "run_times": {"this_property": ["r²SCAN relaxation in a fixed cell, 4 runs (8 atoms, 968 k-points, spin-polarised, 1 step): 10 to 14 s each on 16 vCPUs (AMD EPYC), summing to 48 s.", "r²SCAN relaxation in a fixed cell (8 atoms, 968 k-points, spin-polarised, 1 step): 31 s on 16 vCPUs (AMD EPYC).", "Together these used 21 vCPU-minutes."]}}